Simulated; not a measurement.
{"formula": "HgGa2I2", "space_group": "R-3m", "property": "one free layer's structure and bands, and the energy to peel it off the crystal", "method": {"name": "r²SCAN+rVV10, with HSE06 for the gap that is marked so", "program": "dft", "known_error": "In our tests its exfoliation energies lay within the wide scatter of measurements for three crystals and 35% under the one measurement for a fourth, the gaps of 11 monolayers were on average a fifth narrower than tunnelling spectra give on a substrate (which itself narrows them), and the ionisation energies of three dichalcogenides were within 0.15 eV of the usual values on a substrate, so that with the narrow gaps their affinities came out 0.4 to 0.6 eV too large, while wide-gap BN's ionisation energy was 1.5 eV too small. Those tests were all without HSE06."}, "notes": ["The layer's other figures leave out spin–orbit coupling.", "The shortest contact between the crystal's layers is I–I.", "The layer was relaxed with about 14 Å of vacuum between its images, keeping its symmetry, and wasn't tested for distortions or unstable vibrations. Its cell is converged to about 0.3% by its stress, with any steps made between relaxations in fixed cells.", "The space group and the ground state are the bulk crystal's, as are the sizes of the errors in the later notes, though their warnings about the method hold for the layer too.", "The remaining notes are on the crystal's structure and ground state.", "With spin–orbit coupling a gap in r²SCAN+rVV10 is usually too narrow, so it needn't be nearer the real one than the gap without."], "caution": "Some of these results are doubtful; see the notes after them.", "structure": {"free_layer": {"layer_group_in_its_standard_setting": "p-3m1", "cell": {"a": 4.408, "b": 4.408, "gamma": 120.0}, "columns": ["element", "x", "y", "height_Å"], "atoms": [["Hg", 0.0, 0.0, 0.0], ["Ga", 0.6667, 0.3333, -1.49], ["Ga", 0.3333, 0.6667, 1.49], ["I", 0.3333, 0.6667, -3.086], ["I", 0.6667, 0.3333, 3.086]], "relaxed_in": "r²SCAN+rVV10"}, "bulk_crystal": {"cell": {"a": 4.421, "c": 28.356}, "sites": [["Hg", "3a", 0, 0, 0], ["Ga", "6c", 0, 0, 0.3854], ["I", "6c", 0, 0, 0.2254]], "relaxed_in": "r²SCAN+rVV10", "starting_structure": "a calculated one from the Alexandria database"}}, "values": {"exfoliation_energy_meV_per_Å2": 13.0, "exfoliation_energy_meV_per_atom": 44, "layer_band_gap_eV": 0.94, "layer_gap_is_direct": false, "layer_least_direct_gap_eV": 1.76, "layer_valence_top_at": "a point 0.1 of the way from Γ to K", "layer_conduction_bottom_at": "M", "layer_band_gap_hse06_eV": 1.05, "layer_band_gap_with_spin_orbit_eV": 0.62, "layer_ionisation_energy_eV": 4.82, "layer_electron_affinity_eV": 3.88, "layer_magnetic_order": "none", "layer_thickness_between_outermost_nuclei_Å": 6.17, "layer_strain_when_freed_percent": -0.3, "layer_spacing_in_the_crystal_Å": 9.45, "shortest_contact_between_layers_Å": 4.19}, "ground_state": {"method": "r²SCAN+rVV10", "program": "dft", "energy_above_hull_meV_per_atom": 86, "magnetic_order": "none"}, "notes_on_the_results": {"notes": ["Where the edges lie is less sure than the gap, since other valleys may come close.", "In HSE06, by the DFT code, at the same positions and without spin–orbit coupling, the layer's gap is 1.05 eV, indirect by 0.86 eV. The crystal's gap in HSE06 is 0.58 eV.", "In the DFT code's r²SCAN+rVV10, the layer's gap is 0.62 eV with spin–orbit coupling and 0.94 eV without.", "The remaining notes are on the crystal's structure and ground state.", "In r²SCAN+rVV10, a gap as narrow as this crystal's is often half the real one, or less."]}, "run_times": {"this_property": ["r²SCAN+rVV10 single point, 7 runs (5 atoms): from 7 s (25 k-points, cell with vacuum) to 14 s (196 k-points) on 4 vCPUs (Intel Xeon), summing to 73 s.", "r²SCAN+rVV10 relaxation in a fixed cell, 3 runs (5 atoms, 49 k-points, cell with vacuum, 4 steps): 9 to 10 s each on 4 vCPUs (Intel Xeon), summing to 29 s.", "r²SCAN+rVV10 single point with band energies, 12 runs (5 atoms, 25 k-points, cell with vacuum): from 10 s (bands at 31 k-points) to 20 s (bands at 50 k-points) on 4 vCPUs (Intel Xeon), summing to 2.8 min.", "HSE06 single point with band energies, 2 runs (5 atoms): 20 s (72 k-points, bands at 2 k-points, cell with vacuum) and 25 s (100 k-points, bands at 5 k-points) on 16 vCPUs (Intel Xeon).", "r²SCAN+rVV10+SOC single point with band energies, 2 runs (5 atoms, 25 k-points, cell with vacuum): 6 s (bands at 10 k-points) and 12 s (with a search for the band edges over many further k-points) on 16 vCPUs (Intel Xeon).", "Together these used 35 vCPU-minutes."]}}